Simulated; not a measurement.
{"property": "how strain changes a hop's barrier", "host": "orthorhombic NiSi", "formula": "NiSi", "defect": "Ge on a site of Ni paired with a vacancy of Ni", "symbol": "Ge_Ni–v_Ni", "method": "Plane-wave PAW DFT, in a supercell of 96 sites with 4×4×4 k-points, Methfessel–Paxton smearing of 0.2 eV and the defect's own symmetry, at 0 K and without vibrations, dispersion or spin–orbit coupling. The starts are the lowest form and the highest saddle of the lowest path for long-range travel that a search with elastic bands had found in r²SCAN, without strain and with an older build. That path keeps the vacancy within 4.3 Å of the guest. PBEsol relaxed the atoms to 0.005 eV/Å without strain, and to 0.01 at each strain of the series. The saddle, to twice those forces, came from a minimum-mode search on 2×2×2 k-points that tested its curvature and order once but not its ends, and was mostly followed by relaxations across that mode and our own Newton steps along it. r²SCAN and RPBE each moved the atoms again, without strain. Each method has its own lattice and elastic constants, and its cutoff's middle is 390 eV in PBEsol, 570 eV in r²SCAN and 390 eV in RPBE. Each relaxed cell was searched for lower electronic states of that symmetry. A strained one starts from the unstrained structure and magnetic order, so another form may come lower under strain. Dipoles come from the stress less the perfect supercell's, averaged over the defect's own symmetry.", "known_error": "This kind missed its check against measurements. The main methods missed five measured migration volumes, all small and four of them in metals, by 93% of their mean size on average, and one in its sign. PBEsol came within 15% on average of ten activation volumes of diffusion in Cu, Ag, Au and Al, but those are mostly the vacancy's formation. Five interstitials' anisotropies at rest in bcc metals came within 4% on average, though four were measured only as one range. No compound or saddle's anisotropy was checked. The k-mesh suits the barrier and the migration volume, in which its error mostly cancels, but is coarse for each state's own relaxation volume and dipole. ", "definitions": "Strain and stress are positive in tension. The conventional cell's a lies along x and its b in the plane of x and y, and tensors are listed as xx, yy, zz, yz, xz and xy. The elastic dipole is minus the formation energy's slope in the strain, with the atoms' chemical potentials fixed. The relaxation volume is that energy's slope in the pressure, where 1 Å³ is 6.24 meV/GPa. It's the crystal's change of volume at a fixed number of sites. An atom's listed neighbours are only its nearest, and may leave out bonds that are over about a tenth longer. So these volumes and the series leave out the new site that a vacancy's atom may take elsewhere, which its formation volume and enthalpy would include. The barrier is the saddle's energy over the lowest form's, which needn't lie beside it, and leaves out the defect's formation. The migration dipole is the saddle's less the mean over the lowest form's orientations, and a positive migration volume means that pressure raises the barrier. Under biaxial strain the crystal is a film on the named plane with a free face, and under uniaxial stress a bar along the named direction with free sides, both by linear elasticity.", "notes": ["In this host the slopes under biaxial strain or uniaxial stress depend on the k-mesh, and are rough. In four repeats on a finer k-mesh in this host, a slope under biaxial strain or uniaxial stress moved by 12 to 43% of its record's largest.", "Another form lay within 0.15 eV of the lowest, and could fall below it under strain.", "Without strain, one such path runs only along one line, or any equivalent one, and the search found none as low that spreads further."], "host_crystal": {"space_group": "Pnma", "a_b_c_Å": {"PBEsol": [5.099, 3.359, 5.511], "r²SCAN": [5.111, 3.345, 5.568], "RPBE": [5.213, 3.378, 5.667]}, "volume_per_atom_Å3": {"PBEsol": 11.8, "r²SCAN": 11.9, "RPBE": 12.48}, "bulk_modulus_GPa": {"PBEsol": 182, "r²SCAN": 179, "RPBE": 156}, "elastic_constants_in_PBEsol_GPa": {"C11": 294, "C12": 178, "C13": 100, "C22": 244, "C23": 165, "C33": 246, "C44": 119, "C55": 142, "C66": 141}}, "lowest_form": {"structure_in_PBEsol": {"point_group_within_0.04_Å": "1", "in_words": "One Ge has 4 Ni at 2.31 to 2.50 Å and 1 Si at 2.57 Å, and lies 0.36 Å from a site of Si, which in the perfect crystal has 6 neighbours at a mean 2.33 Å. One Si has 5 Si at 2.39 to 2.52 Å, 3 Ni at 2.54 to 2.64 Å and 1 Ge at 2.64 Å, and lies on a site of Ni, which in the perfect crystal has 6 neighbours at a mean 2.33 Å. A site of Ni, which in the perfect crystal has 6 neighbours at a mean 2.33 Å, is empty, with 1 Ge at 1.99 Å and 5 Si at 2.10 to 2.38 Å from its middle.", "nearest_atoms_Å": ["Si 0.27 0.61 1.96", "Ge -0.58 0.43 -0.53", "Si -1.21 -1.07 -2.89", "Si 1.17 -1.17 0.47", "Si -0.63 -2.67 -0.29", "Si 1.87 -2.69 -1.98", "Ni -2.28 -1.11 -0.80", "Ni 0.37 2.31 -1.51", "Si 1.95 0.62 -2.03", "Si 2.02 0.63 3.58", "Si 1.20 2.41 0.67", "Ni -2.19 0.61 1.31", "Ni -2.21 2.32 -0.78", "Si -1.41 -1.15 2.57", "Si -1.40 2.40 2.55", "Ni 2.73 0.60 1.29", "Ni 0.34 -1.03 4.03"]}, "Bader_charges_and_volumes_in_PBEsol": "Ge +0.20 e and 14.3 Å³; Si +0.16 e and 12.9 Å³; the perfect host's Ni -0.57 e and 12.2 Å³; the perfect host's Si +0.57 e and 11.4 Å³", "elastic_dipole_eV": {"PBEsol": [2.5, 6.2, 1.9, 1.3, -0.2, 1.3], "r²SCAN": [2.1, 7.0, 3.3, 0.9, 0.0, 1.3], "RPBE": [1.9, 6.1, 2.7, 0.8, 0.2, 1.2]}, "relaxation_volume_Å3": {"PBEsol": 2.4, "r²SCAN": 3.3, "RPBE": 3.3}}, "saddle": {"structure_in_PBEsol": {"point_group_within_0.04_Å": "1", "in_words": "One Ge has 1 Ni at 2.29 Å, 2 Si at 2.39 to 2.48 Å and 1 Ni at 2.48 Å, and lies 0.17 Å from a site of Ni, which in the perfect crystal has 6 neighbours at a mean 2.33 Å. One Ni lies between the sites, with 3 Si at 2.11 to 2.24 Å and 1 Ge at 2.29 Å. A site of Ni, which in the perfect crystal has 6 neighbours at a mean 2.33 Å, is empty, with 6 Si at 2.11 to 2.31 Å from its middle. A site of Ni, which in the perfect crystal has 6 neighbours at a mean 2.33 Å, is empty, with 2 Si at 2.04 to 2.09 Å, 3 Si at 2.52 to 2.61 Å and 1 Si at 3.13 Å from its middle. The host's other largest moves are Si by 0.77 Å and Si by 0.38 Å.", "nearest_atoms_Å": ["Ge 1.17 -0.77 0.43", "Ni -0.84 0.29 0.16", "Si -2.91 -0.62 2.49", "Si -2.22 -2.06 -0.15", "Si -2.72 1.20 -0.13", "Si -0.26 -0.56 -1.81", "Si 2.70 1.20 -0.27", "Si 2.00 2.63 -2.84", "Si 2.00 -0.52 -2.88", "Si 0.21 1.12 -3.73", "Si 0.27 1.26 1.84", "Si -0.48 2.72 -1.10", "Si 0.17 -2.44 1.82", "Ni 3.56 -0.61 1.07", "Si 2.88 -2.43 -0.24"]}, "Bader_charges_and_volumes_in_PBEsol": "Ge -0.11 e and 15.0 Å³; Ni -0.58 e and 13.4 Å³", "elastic_dipole_eV": {"PBEsol": [11.1, 13.5, 10.8, 2.2, 0.2, -5.3], "r²SCAN": [10.2, 14.6, 12.0, 2.4, -0.1, -5.4], "RPBE": [8.9, 12.7, 11.0, 2.2, -0.3, -5.0]}, "relaxation_volume_Å3": {"PBEsol": 10.0, "r²SCAN": 10.7, "RPBE": 11.0}}, "hop": {"largest_moves_between_its_ends": "Ni by (1.2, 1.5, -1.3) Å", "barrier_eV": {"PBEsol": 2.32, "r²SCAN": 2.31, "RPBE": 2.1}, "migration_dipole_eV": {"PBEsol": [8.6, 7.3, 8.9, 2.2, 0.2, -5.3], "r²SCAN": [8.1, 7.6, 8.8, 2.4, -0.1, -5.4], "RPBE": [7.0, 6.5, 8.4, 2.2, -0.3, -5.0]}, "migration_volume_Å3": {"PBEsol": 7.6, "r²SCAN": 7.4, "RPBE": 7.7}, "slopes_of_the_barrier": {"meV_per_%_of_biaxial_strain": {"(0 0 1)": {"PBEsol": -63, "r²SCAN": -71, "RPBE": -52}}, "meV_per_%_of_strain_under_uniaxial_stress": {"[1 0 0]": {"PBEsol": -39, "r²SCAN": -31, "RPBE": -26}}}, "classical_rates_with_an_assumed_prefactor_of_1e13_per_s": {"at_400_°C": {"log10_of_hops_per_s": {"PBEsol": -4.4, "r²SCAN": -4.3, "RPBE": -2.7}, "factor_at_1_GPa_of_pressure": {"PBEsol": 0.44, "r²SCAN": 0.45, "RPBE": 0.44}, "range_of_the_methods_in_decades": 1.7}}}, "agreement_of_the_methods": "Each of the defect's volumes and slopes has 3 methods. Of the 5 that aren't close to zero, they agree on every sign, and their range is a median 26% of the largest size.", "series_in_PBEsol": {"hydrostatic_pressure": {"volume_change_%": [-1.5, 0.0, 1.5], "pressure_GPa": [2.82, 0.0, -2.63], "lowest_form": {"mean_distance_from_Ge_to_its_4_nearest_Ni_Å": [2.387, 2.396, 2.405], "mean_distance_from_an_empty_site_of_Ni_to_its_neighbours_less_any_that_has_left_its_site_Å": [2.169, 2.184, 2.201]}, "saddle": {"mean_distance_from_Ge_to_its_2_nearest_Ni_Å": [2.373, 2.383, 2.394], "mean_distance_from_an_empty_site_of_Ni_to_its_neighbours_less_any_that_has_left_its_site_Å": [2.333, 2.346, 2.362]}, "barrier_eV": [2.452, 2.321, 2.195]}, "biaxial_strain_on_(0 0 1)": {"strain_%": [-2.0, -1.0, 0.0, 1.0, 2.0], "stress_GPa": [-6.68, -3.2, 0.0, 2.91, 5.59], "volume_change_per_unit_strain": 0.92, "lowest_form": {"mean_distance_from_Ge_to_its_4_nearest_Ni_Å": [2.372, 2.383, 2.396, 2.41, 2.425], "mean_distance_from_an_empty_site_of_Ni_to_its_neighbours_less_any_that_has_left_its_site_Å": [2.153, 2.169, 2.184, 2.201, 2.217]}, "saddle": {"mean_distance_from_Ge_to_its_2_nearest_Ni_Å": [2.348, 2.364, 2.383, 2.405, 2.426], "mean_distance_from_an_empty_site_of_Ni_to_its_neighbours_less_any_that_has_left_its_site_Å": [2.316, 2.331, 2.346, 2.364, 2.38]}, "barrier_eV": [2.386, 2.368, 2.321, 2.24, 2.125]}, "uniaxial_stress_along_[1 0 0]": {"strain_%": [-1.0, 0.0, 1.0], "stress_GPa": [-1.74, 0.0, 1.46], "volume_change_per_unit_strain": 0.32, "lowest_form": {"mean_distance_from_Ge_to_its_4_nearest_Ni_Å": [2.393, 2.396, 2.398], "mean_distance_from_an_empty_site_of_Ni_to_its_neighbours_less_any_that_has_left_its_site_Å": [2.181, 2.184, 2.19]}, "saddle": {"mean_distance_from_Ge_to_its_2_nearest_Ni_Å": [2.37, 2.383, 2.398], "mean_distance_from_an_empty_site_of_Ni_to_its_neighbours_less_any_that_has_left_its_site_Å": [2.346, 2.346, 2.348]}, "barrier_eV": [2.362, 2.321, 2.284]}}, "run_times": ["PBEsol relaxation and search for lower states of the perfect supercell, in the DFT code (96 atoms): 40 s on 32 vCPUs (AMD EPYC).", "PBEsol relaxation and search for lower states, in the DFT code (95 atoms): 291 s on 32 vCPUs (Intel Xeon).", "PBEsol relaxations and searches for lower states under strain of the perfect supercell, in the DFT code, 3 runs (96 atoms): 86 to 167 s each on 32 vCPUs (AMD EPYC).", "PBEsol relaxations and searches for lower states under strain, in the DFT code, 3 runs (95 atoms): 524 to 1,024 s each on 32 vCPUs (AMD EPYC).", "PBEsol saddle search, in the DFT code (95 atoms): 188 s on 32 vCPUs (AMD EPYC).", "PBEsol saddle search and search for lower states, in the DFT code (95 atoms): 416 s on 32 vCPUs (Intel Xeon).", "PBEsol saddle searches and searches for lower states under strain, in the DFT code, 3 runs (95 atoms): 468 to 1,187 s each on 32 vCPUs (AMD EPYC).", "r²SCAN relaxation and search for lower states of the perfect supercell, in the DFT code (96 atoms): 93 s on 32 vCPUs (AMD EPYC).", "r²SCAN relaxation and search for lower states, in the DFT code (95 atoms): 993 s on 32 vCPUs (Intel Xeon).", "r²SCAN saddle search and search for lower states, in the DFT code (95 atoms): 1,639 s on 32 vCPUs (Intel Xeon).", "RPBE relaxation and search for lower states of the perfect supercell, in the DFT code (96 atoms): 44 s on 32 vCPUs (AMD EPYC).", "RPBE relaxation and search for lower states, in the DFT code (95 atoms): 191 s on 32 vCPUs (AMD EPYC).", "RPBE saddle search and search for lower states, in the DFT code (95 atoms): 479 s on 32 vCPUs (AMD EPYC)."]}